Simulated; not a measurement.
{"formula": "LiSm2IrO6", "space_group": "P2_1/c", "property": "Bader charges", "method": {"name": "r²SCAN, with Bader's analysis of the density", "program": "our DFT code", "known_error": "In our tests on ten compounds of lanthanides with 4f in the core, our DFT code's charge on the lanthanide was 0.03 to 0.08 e higher than VASP's, and no other element's differed by more."}, "notes": ["A Bader charge is not an oxidation state: in a salt it's usually smaller, and in an alloy it also counts how the atoms share the space.", "Our own script averages the atoms' charges, and gives any maximum of the density on a bond between two like atoms of a non-metal or metalloid to those atoms.", "The values leave out spin–orbit coupling.", "The remaining notes are on the crystal's structure and ground state.", "Sm is calculated as trivalent, with its 4f electrons held in the core, so their moment and levels are left out. Its PAW file is pslibrary's, regenerated with an added f projector that was set by agreement with VASP.", "Sm's empty 4f level may really lie below the conduction band, and narrow the gap.", "The ground state's values with spin–orbit coupling are our DFT code's without it, plus the changes that VASP finds in r²SCAN, since our DFT code can't add it with our PAW files that hold 4f electrons in the core.", "The magnetic orders were compared without spin–orbit coupling, which is strong on Ir, and can change which is lowest.", "r²SCAN can choose the wrong magnetic order, or give one to a crystal that really has none."], "caution": "The crystal's structure or ground state is in some doubt; see the notes after the results.", "structure": {"cell": {"a": 5.336, "b": 5.72, "c": 9.215, "beta": 123.4}, "sites": [["Li", "2a", 0, 0, 0], ["Sm", "4e", 0.2269, 0.0755, 0.7453], ["Ir", "2d", 0.5, 0, 0.5], ["O", "4e", 0.1437, 0.1869, 0.4481], ["O", "4e", 0.2755, 0.7132, 0.4477], ["O", "4e", 0.3517, 0.032, 0.2503]], "relaxed_in": "r²SCAN", "starting_structure": "a measured one from the Crystallography Open Database"}, "values": {"mean_charges_e": {"Li": 0.9, "Sm": 2.21, "Ir": 1.95, "O": -1.21}, "mean_basin_volumes_Å3": {"Li": 2.9, "Sm": 14.7, "Ir": 10.9, "O": 12.4}}, "ground_state": {"method": "r²SCAN", "program": "our DFT code", "energy_above_hull_meV_per_atom": 0, "magnetic_order_without_4f_moments": "antiferromagnetic"}, "notes_on_the_results": {"notes": ["The remaining notes are on the crystal's structure and ground state.", "The ground state's band edges weren't searched for again with spin–orbit coupling, so its gap with that may be too wide.", "Without a U, the gap in r²SCAN of a compound with moments on an open d shell can be several times too narrow.", "By the formula's charges, its Ir has four 5d electrons, and in an octahedron spin–orbit coupling usually leaves such an ion with no moment (J = 0). So the real crystal may well have no moments on Ir, and no order of them. In our tests K₂OsBr₆ and Ba₂YIrO₆ kept their moments even with the coupling, though both are really non-magnetic (Warzanowski et al., doi:10.1103/PhysRevB.108.125120, 2023; and Hammerath et al., arXiv:1707.06027, 2017)."]}, "run_times": {"this_property": ["Our DFT code, r²SCAN single point with Bader charges (40 atoms, 96 k-points, spin-polarised): 76 s on 16 vCPUs (AMD EPYC)."]}}